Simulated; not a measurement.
{"title": "The binding of Cl–N pairs in Mo", "host": {"structure": "body-centred cubic", "space_group": "Im-3m (229)", "sites_in_the_supercell": 108, "its_shortest_side_Å": 13.4}, "method": "Plane-wave PAW DFT in VASP 6.6.1, at 0 K and with no zero-point energy, in one periodic supercell of the ideal crystal. The learned potential PET-MAD proposed starts, and r²SCAN relaxed them. PBEsol and RPBE are single points on those structures, scaled to each one's own volume, and might themselves prefer others. All three share r²SCAN's corrections for a denser k-mesh and for elastic images. Relaxations were at a fixed lattice, at 420 eV on a 2×2×2 Γ-centred mesh. The pairs' began shaken, and any symmetry that they nearly ended with was then made exact. The guests' values are from final single points at 500 eV, on a 3×3×3 Γ-centred mesh, with Gaussian smearing of 0.2 eV extrapolated to none. The denser mesh is 5×5×5 Γ-centred, with r²SCAN's density held, so VASP warns of its stress and forces, which aren't used. The potential relaxed 57 placings of the pair, and r²SCAN 3 of those: the nearest few, and the potential's lowest. So a lower form, or a bound one further apart, can have been missed. Sites are compared without the correction for images, with a replaced atom going to the bulk. No run with a guest had spin.", "definitions": "A binding energy is the total energy of the two lone guests' cells, less that of the pair's cell and the perfect one, so it's positive where they attract. It's corrected for each cell's elastic energy with its periodic images, by point dipoles in an anisotropic continuum, from r²SCAN's stresses and stiffness in all three methods. Each guest is on the site that r²SCAN found lowest for it alone, of those listed as tried, and may shift in a pair. Only the lowest place of each sort is given, and another, such as a second kind of void, can lie within 0.03 eV. The host lacks only the atoms that the guests replace. No further vacancy, antisite or third guest takes part, and nothing precipitates, though any of those may lie far lower. Spins are collinear, with no spin–orbit coupling. A relaxation volume is that by which the free crystal would swell, and a moment is that in the atom's own sphere. A guest's neighbours are the host's atoms up to 0.35 Å beyond its nearest. A lone guest's offset of under 0.1 Å from its site may only be left from a shaken start.", "lab_check": "Pairs of a substitutional and an interstitial guest missed our mark against measurements. For O with Ti, V and Ta in Nb, r²SCAN binds too weakly by 0.19, 0.14 and 0.24 eV (27, 25 and 80%), so its mean error is 37% of their mean binding, where the mark was 30%. The signs and the order are right. Those measurements (Lauf and Altstetter, Acta Metall. 27, 1979) rest on a model of trapping in alloys of a few per cent. No other host, and no interstitial but O, was checked.", "known_errors": "The cell's size is probably the largest error. Going from 108 to 256 atoms moved r²SCAN's binding energy of the closest pair by 0.004 eV (2%) for Al–Al in Cu and 0.005 (10%) for Cu–Cu in Al, but by 0.08 (48%) for Ti–O in Al, whose greatest fell by 0.06 (60%). So one of under about 0.1 eV may be the cell's, even where the methods agree. Relaxing at the coarser settings can leave 0.02 eV, which is 20% of a weak binding of 0.1 eV. In five cases, denser meshes moved r²SCAN's by up to 0.024 eV (at most 14% of a case's largest), and the other two methods', with the shared correction, by up to 0.04 (at most 42%). In two, a higher cutoff with harder datasets moved them by up to 0.008 eV (5%). Those tests moved a lone guest's relaxation volume by up to 1.3 Å³ (20%). A harder search with the same potential, from another seed, found no lower pair in 6 of 6 cases. All these tests were in Al or Cu, but for one of the self-consistent mesh in Mo. Halving the smearing moves a binding energy by 0.005 eV on average (5% of a weak one), and by up to 0.025. No second code has repeated these values.", "host's_volume_per_atom_Å³": {"r²SCAN": 15.7, "PBEsol": 15.36, "RPBE": 16.04}, "lone_guests_in_r²SCAN": {"Cl": {"site": "in place of Mo", "other_sites_tried_eV_above_it": {"between the sites": 3.0}, "neighbours_Å": "4 Mo at 2.52, 1 Mo at 2.83", "off_its_site_Å": 0.4, "Bader_charge": -0.79, "relaxation_volume_Å³": 1.0, "principal_elastic_dipoles_eV": [1.4, 1.8, 1.8]}, "N": {"site": "between the sites", "other_sites_tried_eV_above_it": {"off-centre in a vacancy of Mo": 1.09}, "neighbours_Å": "2 Mo at 1.94, 4 Mo at 2.19", "Bader_charge": -1.51, "relaxation_volume_Å³": 8.0, "principal_elastic_dipoles_eV": [6.7, 6.7, 27.5]}}, "pairs": [{"distance_Å": 2.41, "binding_energy_eV": {"r²SCAN": 1.306, "PBEsol": 1.208, "RPBE": 1.101}, "of_which_the_corrections_eV": {"for_images": -0.011, "to_the_densest_mesh": -0.039}, "r²SCAN": {"shared_neighbours": 0, "change_in_relaxation_volume_Å³": -1.8, "host's_largest_move_Å": 0.27, "Cl": {"neighbours_Å": "1 Mo at 2.36, 4 Mo at 2.39", "off_its_site_Å": 0.97, "Bader_charge": -0.78}, "N": {"neighbours_Å": "1 Mo at 1.98, 4 Mo at 2.16", "Bader_charge": -1.39}}}, {"distance_Å": 2.78, "binding_energy_eV": {"r²SCAN": 0.877, "PBEsol": 0.71, "RPBE": 0.761}, "of_which_the_corrections_eV": {"for_images": 0.007, "to_the_densest_mesh": -0.032}, "r²SCAN": {"shared_neighbours": 0, "change_in_relaxation_volume_Å³": 0.8, "host's_largest_move_Å": 0.35, "Cl": {"neighbours_Å": "2 Mo at 2.44, 2 Mo at 2.57, 1 Mo at 2.76", "off_its_site_Å": 0.48, "Bader_charge": -0.77}, "N": {"neighbours_Å": "2 Mo at 1.93, 1 Mo at 2.08, 2 Mo at 2.18", "Bader_charge": -1.44}}}, {"distance_Å": 3.79, "binding_energy_eV": {"r²SCAN": 0.316, "PBEsol": 0.281, "RPBE": 0.272}, "of_which_the_corrections_eV": {"for_images": 0.009, "to_the_densest_mesh": -0.031}, "r²SCAN": {"shared_neighbours": 0, "change_in_relaxation_volume_Å³": 0.1, "host's_largest_move_Å": 0.38, "Cl": {"neighbours_Å": "2 Mo at 2.50, 2 Mo at 2.51, 1 Mo at 2.81", "off_its_site_Å": 0.42, "Bader_charge": -0.79}, "N": {"neighbours_Å": "1 Mo at 1.93, 1 Mo at 1.95, 2 Mo at 2.14, 2 Mo at 2.26", "Bader_charge": -1.52}}}], "greatest_binding_energy_of_these_eV": {"r²SCAN": 1.306, "PBEsol": 1.208, "RPBE": 1.101}, "the_methods'_agreement": {"the_closest_form": "attracts in r²SCAN, PBEsol and RPBE", "each_method's_lowest_form": "attracts in r²SCAN, PBEsol and RPBE", "methods_that_prefer_another_form_than_r²SCAN's_by_over_0.02_eV": "none"}, "pairing_constant": {"about": "The number of pairs over the product of the lone guests' numbers, all three counted per host atom, in a dilute solution at equilibrium. It's summed over the listed forms that bind, each by its number of orientations, and has no vibrational or magnetic entropy, so it's good only to an order of magnitude at best. It's less sure where a lone guest rattles on its site, as F does in Cu, whose 24 orientations could as well count as one. The guests may not move fast enough to reach it.", "log10_at_100_°C": {"r²SCAN": 17.2, "PBEsol": 15.8, "RPBE": 14.4}, "log10_at_400_°C": {"r²SCAN": 9.3, "PBEsol": 8.6, "RPBE": 7.8}}, "atoms_near_r²SCAN's_lowest_pair_Å": "Cl 0.00 0.00 0.00; N 0.00 2.41 0.00; Mo 0.00 4.39 0.00; Mo 1.52 2.51 1.52; Mo -1.52 2.51 1.52; Mo -1.52 2.51 -1.52; Mo 1.52 2.51 -1.52; Mo 0.00 -2.36 0.00; Mo -1.63 -0.61 1.63; Mo 1.63 -0.61 -1.63; Mo 1.63 -0.61 1.63; Mo -1.63 -0.61 -1.63; Mo 3.21 0.98 0.00; Mo -3.21 0.98 0.00; Mo 0.00 0.98 3.21; Mo 0.00 0.98 -3.21", "doubts": ["Some of these results are doubtful; see the notes after them."], "notes_on_the_results": {"doubts": ["r²SCAN's binding energy is still +0.32 eV in the farthest form, so further shells, and the guests' periodic images, may matter too."]}, "run_times": ["a reference's energy against its size, by r²SCAN in VASP (1 atoms): 62 s on 32 vCPUs (AMD EPYC).", "a reference's energy against its size, by PBEsol in VASP (1 atoms): 46 s on 32 vCPUs (AMD EPYC).", "a reference's energy against its size, by RPBE in VASP (1 atoms): 48 s on 32 vCPUs (AMD EPYC).", "a relaxation by r²SCAN at the quick settings, in VASP, 13 runs (108 to 109 atoms): 2,053 to 18,753 s each on 32 vCPUs (AMD EPYC, Intel Xeon).", "the strained host, for its stiffness, by r²SCAN in VASP, 6 runs (1 atoms): 311 to 1,766 s each on 32 vCPUs (AMD EPYC).", "tests of the perfect cell for a distortion and a moment, by r²SCAN in VASP (108 atoms): 12,443 s on 32 vCPUs (AMD EPYC).", "a single point by r²SCAN at the final settings, and on a denser mesh with its density held, in VASP, 9 runs (108 to 109 atoms): 3,344 to 18,269 s each on 32 vCPUs (AMD EPYC, Intel Xeon).", "a search with the learned potential PET-MAD, 9 runs: 26 to 206 s each on 8 vCPUs (AMD EPYC, Intel Xeon).", "a single point by PBEsol at the final settings, in VASP, 6 runs (108 to 109 atoms): 833 to 4,323 s each on 32 vCPUs (AMD EPYC, Intel Xeon).", "a single point by RPBE at the final settings, in VASP, 6 runs (108 to 109 atoms): 966 to 2,867 s each on 32 vCPUs (AMD EPYC, Intel Xeon)."]}